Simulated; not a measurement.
{"formula": "CaTe2O5", "space_group": "P2_1/c", "property": "point defect", "of": {"defect": "Ca on Te's site", "site": ["Te", "4e", 0.3492, 0.143, 0.4901]}, "method": {"name": "r²SCAN supercell at one k-point, searched from several starting structures in PBEsol, relaxed in VASP, given its energies by single points in our DFT code, corrected for its size, and set against HSE06's band edges", "program": "VASP 6.6.1 for the supercells' structures, with our DFT code for their energies, our DFT code for the band edges and the permittivity, and pydefect 0.10.1 for the correction", "known_error": "This sort of defect wasn't checked systematically, but donors' levels deeper than 0.1 eV were 0.4 eV from measured ones on average, and anion vacancies' 0.6 eV, and localised holes were up to 0.8 eV too deep; formation energies were 0.5 eV off for Schottky and Frenkel pairs, nearly all in halides, and a like calculation of neutral oxygen vacancies was 0.8 eV off. All those tests but the oxygen vacancies' had VASP's energies for the supercells, and not our DFT code's. The cells weren't relaxed again in our DFT code, which would usually change the energies only slightly. A capture's relaxation and emission peak are more sensitive to that."}, "notes": ["The remaining notes are on the crystal's structure and ground state.", "The gap in r²SCAN is typically 20 to 30% too narrow, by our tests."], "caution": "Some of these results are doubtful; see the notes after them.", "values": {"host_band_gap_eV": 4.72, "stable_charges": [0, -1, -2], "further_charges_may_be_stable": true, "transition_levels": [{"charges": "0/-1", "above_valence_band_eV": null, "below_conduction_band_eV": null}, {"charges": "-1/-2", "above_valence_band_eV": 2.02, "below_conduction_band_eV": 2.7, "kind": "hole localised at the defect"}], "formation_energy_with_fermi_level_at_valence_band_top_eV": {"0": null, "-1": 4.47, "-2": 6.5}, "formation_energy_with_fermi_level_in_mid_gap_eV": 1.78, "growth_for_these_energies": {"favours_the_defect": "most", "chemical_potentials_from_elements_at_0_K_eV": {"Ca": -6.26, "Te": -1.15}, "in_equilibrium_with": ["O₂ gas at 1000 K and 1 bar", "solid Ca₄Te₅O₁₄ from the Materials Project"]}, "opposite_growth": {"chemical_potentials_from_elements_at_0_K_eV": {"Ca": -6.13, "Te": 0.0}, "in_equilibrium_with": ["elemental Te", "solid TeO₂ from the Materials Project"], "adds_to_formation_energy_eV": 1.02}, "unpaired_electrons": {"0": null, "-1": 1, "-2": 0}, "capture_of_a_carrier": {"charge_before": -1, "captures": "electron", "zero_phonon_line_eV": 2.7, "relaxation_energy_eV": 1.18, "mean_phonon_energy_meV": 55, "huang_rhys_factor": 21.6, "classical_barrier_to_nonradiative_capture_eV": 0.49, "emission_peak_if_radiative_eV": 1.52, "emission_width_at_300_K_eV": 0.67}}, "structure": {"cell": {"a": 9.469, "b": 5.735, "c": 11.093, "beta": 114.76}, "sites": [["Ca", "4e", 0.0221, 0.2012, 0.1396], ["Te", "4e", 0.2612, 0.6809, 0.2215], ["Te", "4e", 0.3492, 0.143, 0.4901], ["O", "4e", 0.1171, 0.6428, 0.5866], ["O", "4e", 0.1391, 0.511, 0.2855], ["O", "4e", 0.2043, 0.522, 0.8453], ["O", "4e", 0.2253, 0.0883, 0.5977], ["O", "4e", 0.4779, 0.6066, 0.0909]], "relaxed_in": "r²SCAN", "starting_structure": "a measured one from the Crystallography Open Database"}, "ground_state": {"method": "r²SCAN", "program": "our DFT code", "energy_above_hull_meV_per_atom": 0, "magnetic_order": "none"}, "notes_on_the_results": {"notes": ["Charges from 0 to −2 were calculated, in a supercell of 64 atoms whose images lie 11.1 Å apart. There, at one mean-value k-point, away from Γ, VASP relaxed ten defect structures with PBEsol, and then, with r²SCAN, the best at each charge that the defect held. A relaxation stops, often at its first step in the second functional, once it is predicted to gain under 4 meV more in the first or 8 meV in the second, and that gain is counted. One that runs out of steps may have up to 50 meV left. The size correction (after Kumagai and Oba) uses a static permittivity of 8.5 to 19.4 by axis. Of two sites it is on the one that is lowest at a charge of −2, by 1.27 eV in PBEsol. Its other charges were started only there, and on another site its levels may differ.", "Aligned by the mean electrostatic potential, HSE06's valence-band top lies 0.56 eV below r²SCAN's, and its conduction-band bottom 0.28 eV above r²SCAN's, whose gap is 3.87 eV with the supercell's settings. These values leave out spin–orbit coupling, which hardly changes the ground state's gap. Unless it is said below, a deep level stays put while those edges move, so its depth changes by that edge's shift.", "The formation energies and levels are from single points in our DFT code with r²SCAN, at the same k-point, on the structures that VASP relaxed: the perfect cell's and the defect's at charges of 0, −1 and −2, and also as the trapped hole distorts it. The elements' energies are our DFT code's too, as the chemical potentials are. The structures, the spins, the orbitals that decide which states count and the relaxation that follows a capture are VASP's. So are r²SCAN's own gap and band edges above, and the energy by which the perfect crystal traps a carrier, which therefore compares only roughly with the energies here.", "At the level (−1/−2) the hole is localised on and around one O (one with 1 Ca and 1 Te neighbours). Its energy is taken from the orbital that it empties, in the distorted cell with that orbital filled, since r²SCAN would spread it out, and moves with the valence-band top from r²SCAN to HSE06.", "At a charge of −2, it has 5 O at 2.21 to 2.51 Å, where Te had 4 O at 1.87 to 2.18 Å, and lies 0.4 Å off the site. At a charge of 0, it has 4 O at 2.17 to 2.33 Å, where Te had 4 O at 1.87 to 2.18 Å (of which 1 O is now 4.07 Å away), and lies 0.8 Å off the site, and one O atom has moved 1.8 Å away from the defect's site. At a charge of −1 the defect has the localised hole. 36% of its orbital is on one O, with 25% on one Te and 18% on another O nearby. The first O's bond to Te, of 1.90 Å, hardly changes, and its bond to Ca, of 2.35 Å, lengthens by 0.15 Å. The O moves 0.33 Å relative to those neighbours. Another bond of 2.30 Å, between one O and one Te, shortens by 0.23 Å.", "At a charge of −1 the defect can capture an electron from the conduction-band bottom, which frees 2.70 eV. The atoms then move, by 4.2 amu^½ Å in mass-weighted distance, and give 1.18 eV to phonons, so the emission peaks at 1.52 eV. Of that relaxation, 0.35 eV is the correction for the cell's size, mostly for the ions' polarisation beyond it. The motion and its forces are only those within the cell. By the forces that set off that motion, the phonons' mean energy is 55 meV, and so the Huang–Rhys factor is 22. That makes the band 0.60 eV wide at half its height in the cold, and 0.67 eV at 300 K. The two states' parabolas cross 0.49 eV up, which is the classical barrier to capture without light. Any error in HSE06's gap passes into these energies. Stiff modes rule the phonons' mean energy, so the Huang–Rhys factor is a lower bound. The electron is taken from its band's edge, though by this method it first traps itself in this crystal, by 0.93 eV, which would lower the zero-phonon line by as much. In our tests in GaN, this method's emission peaks were 0.15 to 0.9 eV too low.", "No run was made at a positive charge, since the search stops where PBEsol shows no level of the defect's own for more holes, so such a state isn't ruled out.", "By this method a hole also traps itself in the perfect crystal, by 0.78 eV, so no more than the rest of its depth binds it to the defect.", "O₂ is taken as no richer than at 1000 K and 1 bar, and all else is at 0 K. With the Fermi level near enough to the conduction-band bottom its energy is below zero, so it would form until it had pushed the Fermi level back.", "The charge −1 is stable by only 0.08 eV, which is within this method's error, so it may not be stable at all. This Ca has no valence electron left to give once the defect's charge is −2, so at 0 the further holes are on the host's atoms. Only the nearest neighbours are listed, so longer bonds may be left out. HSE06 often makes so wide a gap too narrow, by a few tenths of an eV or, in the widest, by over 2 eV, so levels may lie further from one edge or both than is given, and one just inside the true gap may be missed. The edges' error also passes into the formation energies of charged states, and of those with a shallow or localised carrier.", "With two or more holes, this defect may have a lower structure than the search found, since two O atoms can then bond, and not every pair was tried. So the values that this is likeliest to change aren't given, and the others are for the structures that were found."]}, "run_times": {"this_property": ["Our DFT code, r²SCAN single point (32 atoms, 16 k-points): 23 s on 4 vCPUs (Intel Xeon 6975P-C).", "Our DFT code, HSE06 single point with band energies (32 atoms, 12 k-points, bands at 1 k-point): 3.1 min on 16 vCPUs (AMD EPYC).", "Our DFT code, r²SCAN single point with band energies (32 atoms, 45 k-points, bands at 4 k-points): 37 s on 16 vCPUs (Intel Xeon).", "Our DFT code, r²SCAN DFPT Γ-point phonons, permittivity and Born charges with their ground state (32 atoms, 16 k-points, further k-points of its own for the field's response): 2.4 min on 16 vCPUs (Intel Xeon).", "pydefect, finite-size charge corrections, 19 runs: 2 to 5 s each on 4 vCPUs (AMD EPYC), summing to 57 s.", "Our DFT code, r²SCAN single point, 5 runs (64 atoms, 1 k-point): from 32 s (charged cell) to 3.3 min (spin-polarised, charged cell) on 4 vCPUs (Intel Xeon), summing to 8.1 min.", "Our DFT code, r²SCAN single point with band energies (32 atoms, 45 k-points, bands at 12 k-points): 99 s on 4 vCPUs (Intel Xeon).", "Its runs, timed or not, include those on the perfect crystal, and any on an element, but not those behind its hull of competing phases."]}}